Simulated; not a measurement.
{"formula": "Rb2SeS2", "space_group": "Cmc2_1", "property": "relaxed structure and formation energy", "method": {"name": "r²SCAN+rVV10", "program": "dft", "known_error": "On compounds with a large volume per atom in our tests, it missed measured formation enthalpies by 0.06 eV per atom and volumes by 1.7% on average. Its competing phases and elements may have used any of our builds. Put on one zero, their energies agreed within 0.13 meV per atom in nine of ten, but about one magnetic run in fifty ended in another state."}, "notes": ["A learned potential took the relaxation's first steps, and DFT finished it. No distortion of lower symmetry was looked for, except any that an order of spins or orbitals brings, so the crystal may be unstable against one.", "The hull is built from a list of measured and predicted phases of these elements, in the same method. Most of those were relaxed by a learned potential and then loosely by DFT, which in a few left the potential's cell as it was.", "A label such as Rb1 counts that element's sites, in the structure's order.", "The formation energy is relative to bcc Rb, trigonal Se and orthorhombic S₈.", "The gap in r²SCAN+rVV10 is typically 20 to 30% too narrow, by our tests."], "values": {"formation_energy_eV_per_atom": -0.979, "energy_above_hull_meV_per_atom": 0, "cohesive_energy_eV_per_atom": 3.08, "band_gap_eV": 1.35, "gap_is_direct": false, "least_direct_gap_eV": 1.37, "density_g_per_cm3": 3.46, "volume_Å3_per_atom": 30.16, "magnetic_order": "none", "dimensions_of_bonding": 3, "is_polar": true, "nearest_neighbours_Å": {"Se–S": 2.24, "Rb–S": 3.31}, "neighbours": {"Rb1": "6 S (4 at 3.40 and 2 at 3.52 Å), 2 Se at 3.40 and 3.97 Å and 1 Rb at 3.76 Å [2 more Se at 4.24 Å]", "Rb2": "6 S (2 at 3.31, 2 at 3.42 and 2 at 3.43 Å) and 2 Se at 3.32 and 3.69 Å [3 more Se at 4.23 to 4.33 Å]", "Se": "2 S at 2.24 Å (103° apart) and 4 Rb at 3.32 to 3.97 Å", "S": "1 Se at 2.24 Å and 6 Rb at 3.31 to 3.52 Å"}, "lowest_mixture_of_other_formulas": [{"formula": "Rb2S3", "space_group": "Cmc2_1", "share_of_atoms": 0.667, "formation_energy_eV_per_atom": -0.976, "structure_is_from": "the Materials Project"}, {"formula": "Rb2Se3", "space_group": "Cmc2_1", "share_of_atoms": 0.333, "formation_energy_eV_per_atom": -0.967, "structure_is_from": "the Materials Project"}], "energy_above_that_mixture_meV_per_atom": -6}, "structure": {"cell": {"a": 7.51, "b": 10.455, "c": 7.681}, "sites": [["Rb", "4a", 0, 0.072, 0], ["Rb", "4a", 0, 0.3967, 0.2108], ["Se", "4a", 0, 0.287, 0.6679], ["S", "8b", 0.2331, 0.3381, 0.8359]], "relaxed_in": "r²SCAN+rVV10", "before_relaxation": {"source": "a calculated one, made by putting other elements into a structure from the Materials Project or the Crystallography Open Database and relaxing it with the learned potential PET-OMat", "space_group": "Cmc2_1", "cell": {"a": 7.688, "b": 10.698, "c": 7.94}, "sites": [["Rb", "4a", 0, 0.0752, 0], ["Rb", "4a", 0, 0.3959, 0.2155], ["Se", "4a", 0, 0.2889, 0.6738], ["S", "8b", 0.2319, 0.3393, 0.8342]]}}, "notes_on_the_results": {"notes": ["Another structure of this formula, one from Alexandria in space group C2/c, lies 16 meV per atom above the crystal.", "No moments survive from a start with parallel spins.", "The band gap is indirect, from a point near k = (0.75, 0, 0) to the zone-boundary point k = (0, 1, 0). At their nearest, the two edges' k-points lie 0.21 Å⁻¹ apart. The least direct gap lies at the zone-boundary point k = (0, 1, 0). Here k is in the reciprocal axes of the conventional cell."]}, "run_times": {"relaxation_and_ground_state": ["The learned potential PET-MAD, first guess at the structure, which DFT may not use (10 atoms): 13 s on 4 vCPUs (AMD EPYC).", "r²SCAN+rVV10 single point, 2 runs (10 atoms): 14 s (128 k-points) and 32 s (36 k-points, spin-polarised) on 4 vCPUs.", "r²SCAN+rVV10 relaxation (10 atoms, 36 k-points, 6 steps): 11 s on 4 vCPUs (AMD EPYC 9R45).", "r²SCAN+rVV10 single point with band energies, 2 runs (10 atoms, 36 k-points): 21 s (bands at 11 k-points) and 38 s (bands at 53 k-points) on 4 vCPUs (Intel Xeon).", "Together these used 8.6 vCPU-minutes."]}}